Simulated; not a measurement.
{"formula": "Cs2Rb2HgP2", "space_group": "R-3m", "property": "relaxed structure and formation energy", "method": {"name": "r²SCAN+rVV10", "program": "our DFT code"}, "notes": ["A learned potential took the relaxation's first steps, and DFT finished it. No distortion of lower symmetry was looked for, except any that an order of spins or orbitals brings, so the crystal may be unstable against one.", "The values with spin–orbit coupling rest on a further run, with no atom moved. All the others leave it out. In our tests on six compounds, our DFT code and VASP differed by 0.01 eV per atom on average in the coupling's effect on the formation energy.", "The hull is built from a list of measured and predicted phases of these elements, in the same method. Most of those were relaxed by a learned potential and then loosely by DFT, which in a few left the potential's cell as it was.", "Our list of phases has no other structure of this formula, so none was compared.", "Without spin–orbit coupling, a narrow gap in r²SCAN+rVV10 of a compound of Sb, Te, Hg or Tl can be too wide as well as too narrow."], "values": {"formation_energy_eV_per_atom": -0.471, "energy_above_hull_meV_per_atom": 10, "cohesive_energy_eV_per_atom": 2.05, "band_gap_eV": 1.07, "gap_is_direct": false, "least_direct_gap_eV": 1.3, "density_g_per_cm3": 4.01, "volume_Å3_per_atom": 41.4, "magnetic_order": "none", "formation_energy_with_spin_orbit_eV_per_atom": -0.485, "band_gap_with_spin_orbit_eV": 1.07, "least_direct_gap_with_spin_orbit_eV": 1.26, "dimensions_of_bonding": 3, "is_polar": false, "nearest_neighbours_Å": {"Hg–P": 2.39, "Rb–P": 3.3, "Cs–P": 3.65}, "neighbours": {"Cs": "3 P at 3.65 Å [CsP₃, with angles of 113°]", "Rb": "4 P (1 at 3.30 and 3 at 3.65 Å) [RbP₄ tetrahedron, uneven bonds, angles 106 to 113°]", "Hg": "2 P at 2.39 Å (180° apart)", "P": "1 Hg at 2.39 Å, 4 Rb (1 at 3.30 and 3 at 3.65 Å) and 3 Cs at 3.65 Å [PHgRb₄Cs₃ cube]"}, "shortest_distances_of_other_pairs_Å": {"Cs–Hg": 3.76}, "lowest_mixture_of_other_formulas": [{"formula": "Cs4HgP2", "space_group": "R-3m", "share_of_atoms": 0.5, "formation_energy_eV_per_atom": -0.501, "structure_is_by_analogy": true}, {"formula": "Rb4HgP2", "space_group": "R-3m", "share_of_atoms": 0.5, "formation_energy_eV_per_atom": -0.46, "structure_is_by_analogy": true}], "energy_above_that_mixture_meV_per_atom": 10}, "structure": {"cell": {"a": 6.069, "c": 27.254}, "sites": [["Cs", "6c", 0, 0, 0.3838], ["Rb", "6c", 0, 0, 0.2087], ["Hg", "3a", 0, 0, 0], ["P", "6c", 0, 0, 0.0878]], "relaxed_in": "r²SCAN+rVV10", "before_relaxation": {"source": "a calculated one from the Open Quantum Materials Database", "space_group": "R-3m", "cell": {"a": 6.17, "c": 27.834}, "sites": [["Cs", "6c", 0, 0, 0.3852], ["Rb", "6c", 0, 0, 0.2074], ["Hg", "3a", 0, 0, 0], ["P", "6c", 0, 0, 0.0873]]}}, "notes_on_the_results": {"notes": ["The formation energy is relative to bcc Cs, bcc Rb, solid Hg and black P (measured enthalpies usually start from red P or else from white P, which lies higher).", "No moments survive from a start with parallel spins.", "The band gap is indirect, from the zone-boundary point k = (0.5, 0, 0.5) to Γ. The least direct gap lies at Γ. Here k is in the reciprocal axes of the conventional cell."], "on_the_method": {"known_error": "On compounds with a large volume per atom in our tests, it missed measured formation enthalpies by 0.06 eV per atom and volumes by 1.7% on average. Its competing phases and elements may have used any of our builds. Put on one zero, their energies agreed within 0.13 meV per atom in nine of ten, but about one magnetic run in fifty ended in another state."}}, "run_times": {"relaxation_and_ground_state": ["The learned potential PET-MAD, first guess at the structure, which DFT may not use (7 atoms): 9 s on 4 vCPUs (AMD EPYC).", "Our DFT code, r²SCAN+rVV10 single point, 2 runs (7 atoms): 10 s (25 k-points) and 12 s (32 k-points, spin-polarised) on 4 vCPUs (Intel Xeon).", "Our DFT code, r²SCAN+rVV10 relaxation (7 atoms, 32 k-points, 7 steps): 12 s on 4 vCPUs (Intel Xeon).", "Our DFT code, r²SCAN+rVV10 relaxation (7 atoms, 196 k-points, 2 steps): 7 s on 16 vCPUs (Intel Xeon).", "Our DFT code, r²SCAN+rVV10 single point with band energies, 2 runs (7 atoms, 32 k-points): 12 s (bands at 19 k-points) and 13 s (bands at 40 k-points) on 4 vCPUs (Intel Xeon).", "Our DFT code, r²SCAN+rVV10+SOC single point with band energies (7 atoms, 25 k-points, bands at 9 k-points): 10 s on 16 vCPUs (Intel Xeon).", "Together these used 9.1 vCPU-minutes."]}}